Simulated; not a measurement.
{"material": "rutile TiO₂ with 2 B for Ti and 1 O vacancy in 12 formula units, in the lowest arrangement found, stress-free", "wanted": "its energy against competing phases", "series": ["rutile TiO₂ with 2 M for Ti and 1 O vacancy in 12 formula units, in the lowest arrangement found, stress-free: M changes", "rutile TiO₂ with n times 2 B for Ti and 1 O vacancy, in the lowest arrangement found, stress-free: the share changes"], "method": "Plane-wave PAW DFT in VASP 6.6.1 (a patched build, r10), at 0 K and without spin, in a neutral periodic cell, Ti₁₀B₂O₂₃. It has a cutoff of 600 eV, mostly the GW potentials, a correction for Pulay stress, and 8 k-points, moved a quarter of a step off Γ. The learned potential PET-MAD relaxed all 38 distinct arrangements of the added and missing atoms. It then searched for distortions from 212 shaken starts, and PBEsol relaxed its lowest 4 minima and went on from the lowest. The arrangements had two searches, of which the second and longer favoured symmetric ones, and replaced the first only if PBEsol put it 3 meV per formula unit lower. As the cell repeats, its added B atoms form endless rows of sites under 4.7 Å apart. Each functional relaxed the atoms and the lattice itself, and went on downhill wherever a vibration at Γ was unstable, alone or with a strain, whose stiffness was taken from the learned potential. So only distortions with this cell's period were tried. Each other phase has its own search and relaxations, in a cell and on a k-mesh of its own. The α-PbO₂-type cell had no test of its vibrations in DFT. HSE06's energies are for the r²SCAN+rVV10 structures, as PBEsol's on a fine k-mesh plus the hybrid's change from it on a coarse one.", "definitions": "A formula unit is that of the undoped host, TiO₂, with its share of any added or missing atoms. Energies have no zero-point or thermal part, and no surfaces. A cell's framework is the bonds of the cations on Ti's sites, up to 1.3 times each one's mean length. The cell counts as its phase while it keeps most of the ideal framework's bonds, gains few others, and keeps roughly its shape, so it may be tilted, distorted, or rebuilt around a dopant. Coordinations are Hoppe's effective ones.", "known_errors": ["Against measurements, where the first method is judged by marks that were set beforehand.", "The enthalpy from undoped rutile to anatase, brookite and α-PbO₂-type TiO₂, in r²SCAN+rVV10, PBEsol, the LDA and HSE06: 3 changes are off by 169%, 287%, 240% and 305% of their mean size (mark 50%); the sign is right in 0, 0, 0 and 0 of 3 (mark 100%). That misses.", "Every method here puts undoped anatase, brookite and α-PbO₂-type TiO₂ below rutile, though all three are measured to lie above it.", "In four cases, finer k-meshes moved these energies by up to 1.5 meV per formula unit (6% of that difference), and HSE06's by up to 4 meV (1% of that one).", "A doped cell is one arrangement, and not an average over them. So the arrangement, and the cell's shape, can decide the sign of a change, and of a trend with the share.", "The learned potential slightly favours polar forms. Of the first 135 cells that were searched again from another seed, two ended lower, by 1 and 4 meV per formula unit. "], "doubts": ["Some of these results are doubtful; see the notes after them."], "the anatase phase's energy over the rutile one's, in meV per formula unit": {"r²SCAN+rVV10": 15.7, "PBEsol": -21.4, "LDA": 18.8, "HSE06": -69.7, "methods_agree_on_the_sign": "no"}, "the α-PbO₂-type phase's energy over the rutile one's, in meV per formula unit": {"r²SCAN+rVV10": -3.4, "PBEsol": 15.9, "LDA": 14.7, "HSE06": 13.0, "methods_agree_on_the_sign": "no"}, "changes": {"from": "rutile TiO₂, stress-free", "the anatase phase's energy over the rutile one's, in meV per formula unit": {"r²SCAN+rVV10": 20.0, "PBEsol": 41.4, "LDA": 53.4, "HSE06": 21.6, "methods_agree_on_the_sign": "yes"}, "the α-PbO₂-type phase's energy over the rutile one's, in meV per formula unit": {"r²SCAN+rVV10": 23.2, "PBEsol": 38.3, "LDA": 43.2, "HSE06": 19.2, "methods_agree_on_the_sign": "yes"}}, "each_phase_in_r²SCAN+rVV10": {"rutile": {"space_group": "P1", "a_b_c_A": [4.521, 4.669, 2.905], "volume_per_formula_unit_A3": 30.65, "mean_bond_A_and_coordination": {"Ti": [1.929, 5.4], "B": [1.439, 3.4]}, "framework's_bonds": {"ideal": 69, "lost": 4, "new": 1}, "largest_shift_from_an_ideal_site_A": 1.65, "HSE06_gap_eV": 3.71}, "anatase": {"space_group": "P1", "a_b_c_A": [3.779, 3.795, 9.544], "volume_per_formula_unit_A3": 34.2, "mean_bond_A_and_coordination": {"B": [1.374, 2.9], "Ti": [1.919, 5.4]}, "framework's_bonds": {"ideal": 69, "lost": 5, "new": 0}, "largest_shift_from_an_ideal_site_A": 1.17, "HSE06_gap_eV": 4.02}, "α-PbO₂-type": {"space_group": "P1", "a_b_c_A": [4.626, 5.446, 4.82], "volume_per_formula_unit_A3": 30.36, "mean_bond_A_and_coordination": {"Ti": [1.922, 5.2], "B": [1.386, 3.0]}, "framework's_bonds": {"ideal": 69, "lost": 4, "new": 0}, "largest_shift_from_an_ideal_site_A": 1.18, "HSE06_gap_eV": 4.34}}, "notes_on_the_results": {"doubts": ["The rutile cell is partly rebuilt, since its framework has 1 bond that the ideal phase lacks."]}, "run_times": ["a search with the learned potential PET-MAD, 3 runs (35 atoms): 171 to 416 s each on 16 vCPUs (AMD EPYC, Intel Xeon).", "a search with the learned potential PET-MAD, 3 runs (35 atoms): 229 to 436 s each on 32 vCPUs (AMD EPYC, Intel Xeon).", "PBEsol relaxation in VASP, 17 runs (35 atoms): 196 to 1,209 s each on 32 vCPUs (AMD EPYC, Intel Xeon).", "PBEsol forces on displaced atoms in VASP, 26 runs (35 atoms): 1,057 to 2,108 s each on 32 vCPUs (AMD EPYC, Intel Xeon).", "r²SCAN+rVV10 relaxation in VASP, 3 runs (35 atoms): 852 to 1,335 s each on 32 vCPUs (AMD EPYC).", "PBEsol permittivity and Born charges by perturbation theory in VASP, 3 runs (35 atoms): 840 to 2,832 s each on 32 vCPUs (AMD EPYC, Intel Xeon).", "r²SCAN+rVV10 forces on displaced atoms in VASP, 16 runs (35 atoms): 762 to 1,440 s each on 32 vCPUs (AMD EPYC, Intel Xeon).", "r²SCAN+rVV10 relaxation under constant forces in VASP, 2 runs (35 atoms): 792 to 1,041 s each on 32 vCPUs (AMD EPYC).", "r²SCAN+rVV10 levels on a fine mesh in VASP (35 atoms): 450 s on 32 vCPUs (Intel Xeon).", "PBEsol relaxation under constant forces in VASP, 2 runs (35 atoms): 164 to 173 s each on 32 vCPUs (Intel Xeon).", "PBEsol levels on a fine mesh in VASP, 4 runs (35 atoms): 368 to 426 s each on 32 vCPUs (AMD EPYC).", "LDA relaxation in VASP, 3 runs (35 atoms): 187 to 587 s each on 32 vCPUs (AMD EPYC, Intel Xeon).", "LDA forces on displaced atoms in VASP, 11 runs (35 atoms): 362 to 1,831 s each on 32 vCPUs (AMD EPYC, Intel Xeon).", "LDA permittivity and Born charges by perturbation theory in VASP (35 atoms): 955 s on 32 vCPUs (AMD EPYC).", "LDA relaxation under constant forces in VASP, 2 runs (35 atoms): 130 to 202 s each on 32 vCPUs (AMD EPYC, Intel Xeon).", "LDA levels on a fine mesh in VASP (35 atoms): 201 s on 32 vCPUs (Intel Xeon).", "HSE06 single point in VASP, 3 runs (35 atoms): 498 to 1,558 s each on 32 vCPUs (AMD EPYC, Intel Xeon).", "dielectric-dependent hybrid single point in VASP (35 atoms): 749 s on 32 vCPUs (Intel Xeon)."]}